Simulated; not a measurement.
{"formula": "Cs2NbBr2Cl4", "space_group": "I4/mmm", "property": "magnetic ordering temperature, exchange couplings and magnons", "method": {"name": "r²SCAN+rVV10 fit to collinear orders' energies, with a classical Monte Carlo", "program": "The DFT code and UppASD 6.0.2", "known_error": "On insulators in our tests, it came within a quarter of the measured ordering temperature for 8 of 17, and was mostly too high."}, "notes": ["These values belong to the calculated collinear order, which may well not be the real one, and another order would have others.", "The couplings are from the energies of collinear orders, with the relaxed crystal held. 10 runs were made, in cells of up to 36 atoms. The k-meshes have 16 to 36 points. The order's distortion, which is averaged out of the structure, is left out of these runs too. It lowers the calculated order, so the model can understate that order's stability and its ordering temperature.", "The Curie–Weiss temperature is much rougher than an ordering temperature, and can have the wrong sign where couplings compete.", "With the same couplings, quantum spins S would have mean-field and Curie–Weiss temperatures (S + 1)/S times as large as these classical ones.", "The remaining notes are on the crystal's structure and ground state.", "Without a U, the gap in r²SCAN+rVV10 of a compound with moments on an open d shell can be several times too narrow.", "r²SCAN+rVV10 can choose the wrong magnetic order, or give one to a crystal that really has none."], "caution": "Some of these results are doubtful; see the notes after them.", "structure": {"cell": {"a": 7.375, "c": 10.356}, "sites": [["Cs", "4d", 0, 0.5, 0.25], ["Nb", "2a", 0, 0, 0], ["Br", "4e", 0, 0, 0.2511], ["Cl", "8h", 0.2318, 0.2318, 0]], "relaxed_in": "r²SCAN+rVV10", "starting_structure": "a calculated one from the Alexandria database"}, "values": {"curie_temperature_K": null}, "ground_state": {"method": "r²SCAN+rVV10", "program": "dft", "energy_above_hull_meV_per_atom": 0, "magnetic_order": "ferromagnetic", "kind_of_order_is_decided_in_this_method": false}, "notes_on_the_results": {"notes": ["Those differ slightly, which adds to the error of any difference between the runs, and can by itself fail a check.", "The fit is too poor for any of the figures below to be given as a value. Such a misfit comes from couplings of more than two spins, from orbitals that are filled differently in different orders, or from longer couplings than could be fitted.", "They are fitted to E = −Σ J e·e over pairs of unit vectors, so a positive J favours parallel spins. There are 2 couplings, out to 7.4 Å, which take in those of longer bonds. The fit misses the energies by 13 meV per spin, where those energies span 64 meV per spin. The spins are Nb 1.0 μB, by the orders' net moments.", "The chief couplings in meV, each with the first atom's number of such neighbours: Nb–Nb +5.9 (8 at 7.35 Å), −8.8 (4 at 7.37 Å).", "All of one atom's couplings add up to: Nb +12.1 meV.", "Cooled in UppASD, the model ends in a spiral or canted state, 12 meV per spin below this order. That gain is 65.6% of the cooled state's energy. In that state the Nb–Nb pairs at 7.35 Å that are parallel in this order have a mean cosine of 0.00, and the Nb–Nb pairs at 7.37 Å that are parallel in this order have a mean cosine of −1.00. The gain is under twice what the fit misses its own energies by, so it doesn't show which state is really lower.", "In a classical Monte Carlo (UppASD) the cooled state orders at 55 K, against 137 K in mean field. That state isn't the collinear order that was calculated. In one direction its order has next to no stiffness, since its layers or chains are hardly coupled or since couplings cancel, and a lone layer or chain of such spins never quite orders. So the Monte Carlo's figure is only an estimate: the temperature at which the order spreads across the finite sample that was simulated, or across one of its layers. Whether and where the real crystal orders would depend on its anisotropy and on quantum fluctuations, which are left out. The Curie–Weiss temperature is +47 K for these classical spins.", "The remaining notes are on the crystal's structure and ground state.", "The magnetic order is undecided, since the lowest states are too close to rank with confidence.", "A distortion to a lower symmetry strains the crystal by up to 0.3% and shifts atoms by up to 0.02 Å, which is averaged out in the structure that is given."]}, "run_times": {"this_property": ["r²SCAN+rVV10 single point, 8 runs (spin-polarised): from 6 s (18 atoms, 32 k-points) to 38 s (36 atoms, 16 k-points) on 16 vCPUs, summing to 2.4 min.", "r²SCAN+rVV10 single point, 2 runs (18 atoms, 36 k-points, spin-polarised): 68 to 97 s each on 4 vCPUs (Intel Xeon).", "UppASD, classical Heisenberg Monte Carlo temperature scan with the model's ground state (1 spin and 6 couplings per cell, supercells of some thousands of spins): 45 s on 16 vCPUs (Intel Xeon).", "Together these used 61 vCPU-minutes."]}}